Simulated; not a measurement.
{"material": "amorphous Ge₃₄Sb₂₀Te₃₀S₁₆", "family": "selector and phase-change alloys", "design": {"base": "Ge", "second": "Te", "second_percent": 30, "third": "Sb", "third_percent": 20, "fourth": "S", "fourth_percent": 16}, "nominal_atomic_percent": {"Ge": 34.0, "S": 16.0, "Sb": 20.0, "Te": 30.0}, "method": "One cell of this glass, which learned potentials quenched from the melt and DFT then relaxed. One cell's values scatter about the glass's. The melts were cooled under a load, which was chosen to bring six trial glasses near their measured densities. So fast a quench leaves more disorder than a real glass has, and the composition may really crystallise or unmix. VASP then calculated the cells in r²SCAN+rVV10 at one k-point, without spin. A cell counts as relaxed if no force is over 0.15 eV/Å. A learned potential proposes how the ions follow a strain or a field, and directions in which it slides are pinned. That can leave one cell's modulus a fifth too high. The moduli are Voigt's averages, an upper bound. Neighbours are counted within 0.4 Å of the sum of their covalent radii but not across four-membered rings, and their means are over the atoms. The mean bond length averages each kind of bond's median. The formation energy is from the elements' crystals and molecules, whose runs had their own cutoff and k-meshes, with no correction. The electrons' responses are plain r²SCAN's. The spectrum is of independent electrons on a finer mesh, with the empty bands raised by HSE06's shift. Tauc's line is fitted where α is 100,000 to 400,000 per cm. The index is at 1550 nm, from that spectrum alone. The index leaves out the defects' absorption, below the Tauc gap or under 0.25 eV in r²SCAN. A nearly gapless cell's index can be a fifth from the others'.", "check_against_measurements": {"summary": "Against measurements on chalcogenide films and glasses, this method's mean error, and its root-mean-square error in a change, were: density 3% low and 4% (32 cases, and 1 with no value); Young's modulus 14% low and 20% (32 cases); index 7% high and 11% (18 cases); dielectric constant κ 4% high and 24% (8 cases, and 2 with no value); Tauc gap 22% low and 29% (27 cases). Over amorphous materials of all sorts, they were 1% high and 2% for 50 bond lengths, and 1% high and 13% for 53 coordination numbers. Between like materials the Tauc gap did no better than predicting no change. There were too few cases to judge dielectric constant κ. No formation energy or thermal conductivity was compared.", "properties": {"density": {"bar": "met", "least_change_taken_as_resolved": "10%"}, "Young's modulus": {"bar": "missed, with an error in a change of 20%, against a bar of 13% and 44% for predicting no change", "least_change_taken_as_resolved": "22%"}, "refractive index": {"bar": "missed, with an error in a change of 11%, against a bar of 3.5% and 22% for predicting no change", "least_change_taken_as_resolved": "13%"}, "mean bond length": {"bar": "missed, with an error in a change of 2.7% among films, against a bar of 2% and 22% for predicting no change", "least_change_taken_as_resolved": "4%"}, "mean coordination number": {"bar": "missed, with an error in a change of 13% (15% among films), against a bar of 10% and 69% for predicting no change", "least_change_taken_as_resolved": "17%"}}, "failed": {"Tauc gap, between like materials": "an error in a change of 29%, against a bar of 9% and 24% for predicting no change"}}, "atoms_in_the_cell": {"Ge": 34, "S": 16, "Sb": 20, "Te": 30}, "density_g_per_cm3": 5.157, "youngs_modulus_gpa": 29.758, "mean_coordination": 2.9, "mean_bond_length_angstrom": 2.624, "formation_energy_ev_per_atom": -0.0, "refractive_index": 4.568, "tauc_gap_ev": 0.586, "bulk_modulus_gpa": 22.629, "shear_modulus_gpa": 11.617, "hse06_gap_between_levels_at_gamma_ev": 0.588, "failures": ["It gave no response to a field. The electrons didn't reach self-consistency."], "structure_from_the_learned_potential": {"cubic_cell_side_angstrom": 14.382, "positions_angstrom": {"Ge": [[12.608, 12.965, 3.973], [6.265, 4.638, 4.355], [0.883, 13.173, 1.893], [1.96, 7.856, 9.178], [13.667, 5.536, 12.016], [9.202, 1.432, 2.75], [8.465, 4.476, 10.524], [14.132, 5.07, 2.571], [2.257, 13.015, 14.167], [5.53, 2.947, 2.729], [4.097, 1.135, 6.057], [9.403, 10.6, 11.261], [11.588, 12.987, 9.414], [4.519, 7.749, 12.284], [4.178, 5.752, 5.098], [13.181, 14.209, 7.729], [0.719, 12.756, 12.144], [12.617, 7.673, 12.508], [8.321, 9.402, 0.516], [9.619, 11.542, 6.717], [5.512, 12.88, 3.545], [13.254, 9.567, 10.991], [11.366, 10.579, 9.782], [10.172, 12.522, 4.488], [5.732, 8.98, 8.247], [8.136, 9.163, 4.223], [1.486, 3.194, 6.951], [0.433, 6.689, 0.783], [10.255, 7.169, 13.099], [2.482, 11.535, 7.474], [0.443, 3.147, 9.185], [2.486, 5.535, 3.208], [11.591, 13.506, 11.846], [2.804, 10.409, 11.33]], "S": [[1.796, 1.061, 6.391], [3.567, 9.949, 9.033], [13.374, 8.287, 0.127], [14.106, 10.823, 12.67], [3.361, 0.556, 13.829], [10.541, 2.925, 3.747], [5.939, 12.406, 1.295], [10.136, 0.758, 12.409], [12.914, 1.927, 9.308], [2.287, 8.155, 12.049], [13.534, 14.342, 12.585], [9.274, 6.087, 9.131], [11.232, 0.717, 6.541], [0.183, 9.43, 9.216], [10.41, 14.361, 1.511], [9.985, 7.786, 0.843]], "Sb": [[9.435, 7.007, 5.173], [13.121, 6.62, 6.318], [3.428, 4.932, 7.539], [1.608, 5.238, 13.247], [7.594, 6.338, 7.349], [9.51, 4.611, 13.053], [5.291, 2.846, 8.246], [6.457, 8.261, 2.353], [11.42, 4.312, 1.869], [11.314, 2.911, 7.629], [0.448, 9.519, 4.024], [4.66, 13.88, 12.006], [3.345, 0.607, 9.654], [5.822, 4.022, 10.937], [3.908, 4.362, 1.143], [12.547, 2.061, 0.481], [9.146, 13.484, 8.469], [3.927, 11.072, 0.912], [8.063, 5.887, 2.818], [8.747, 13.957, 14.054]], "Te": [[5.691, 6.191, 14.124], [13.95, 0.775, 3.135], [12.013, 3.528, 12.25], [7.219, 10.893, 5.94], [13.791, 3.918, 5.537], [14.048, 5.64, 9.456], [1.199, 13.082, 9.465], [7.52, 3.576, 6.416], [13.285, 11.415, 1.904], [0.851, 3.057, 0.663], [10.497, 11.593, 13.48], [13.633, 11.767, 6.004], [10.71, 9.313, 7.612], [7.48, 11.912, 10.167], [12.741, 7.518, 3.669], [5.165, 6.821, 9.922], [1.775, 2.448, 11.261], [4.686, 13.176, 7.309], [4.023, 0.851, 3.26], [5.257, 10.265, 12.553], [2.316, 7.976, 2.109], [2.607, 12.007, 3.543], [9.146, 2.254, 9.35], [6.743, 1.274, 11.637], [4.813, 8.256, 5.685], [8.233, 8.388, 12.002], [8.07, 14.215, 4.473], [7.458, 2.337, 1.04], [9.975, 10.502, 2.855], [1.382, 7.656, 6.253]]}}, "structure_relaxed_by_dft": {"cubic_cell_side_angstrom": 14.385, "positions_angstrom": {"Ge": [[12.621, 12.895, 3.935], [6.385, 4.468, 4.353], [0.882, 13.158, 1.857], [1.881, 7.919, 9.217], [13.689, 5.487, 11.969], [9.486, 1.422, 2.945], [8.387, 4.524, 10.655], [13.925, 5.281, 2.806], [2.173, 12.982, 14.065], [5.725, 2.87, 2.579], [4.146, 1.181, 5.976], [9.347, 10.656, 11.315], [11.448, 13.133, 9.492], [4.005, 7.404, 12.429], [4.335, 5.752, 4.96], [13.024, 14.276, 7.736], [0.545, 12.89, 12.102], [12.681, 7.696, 12.41], [8.451, 9.447, 0.584], [9.57, 11.587, 6.712], [5.304, 12.784, 3.382], [13.201, 9.589, 10.832], [11.283, 10.71, 9.808], [10.152, 12.467, 4.453], [5.693, 9.162, 8.253], [7.902, 9.003, 4.395], [1.551, 3.214, 6.843], [0.26, 6.6, 0.754], [10.318, 7.26, 13.079], [2.422, 11.636, 7.425], [0.576, 3.146, 9.121], [2.726, 5.269, 3.027], [11.402, 13.557, 11.958], [2.696, 10.488, 11.24]], "S": [[1.842, 1.07, 6.262], [3.482, 10.051, 8.917], [13.566, 8.419, 14.331], [14.092, 10.872, 12.5], [3.37, 0.448, 13.747], [10.858, 2.904, 3.903], [5.702, 12.241, 1.133], [9.842, 0.675, 12.625], [13.023, 1.907, 9.282], [1.855, 8.324, 11.633], [13.378, 0.052, 12.623], [9.29, 5.995, 9.174], [11.082, 0.849, 6.626], [14.366, 9.357, 8.957], [10.691, 14.363, 1.655], [10.137, 7.825, 0.841]], "Sb": [[9.429, 6.978, 5.425], [13.138, 6.722, 6.325], [3.532, 4.953, 7.402], [1.624, 5.214, 13.297], [7.575, 6.06, 7.423], [9.487, 4.722, 13.131], [5.348, 2.833, 8.262], [6.535, 8.044, 2.132], [11.448, 4.324, 1.927], [11.209, 2.982, 7.825], [0.481, 9.486, 3.943], [4.805, 13.904, 11.941], [3.39, 0.647, 9.593], [5.681, 4.234, 10.927], [4.336, 4.393, 0.877], [12.772, 2.151, 0.563], [9.02, 13.576, 8.414], [3.747, 10.867, 0.699], [8.263, 5.845, 2.995], [8.83, 13.822, 0.109]], "Te": [[6.361, 6.115, 14.216], [14.046, 0.785, 3.122], [11.975, 3.536, 12.307], [7.154, 11.02, 5.973], [13.684, 3.921, 5.688], [14.045, 5.6, 9.388], [1.122, 13.199, 9.485], [7.624, 3.316, 6.441], [13.27, 11.426, 1.801], [1.111, 2.984, 0.643], [10.521, 11.534, 13.555], [13.559, 11.522, 5.919], [10.582, 9.386, 7.693], [7.45, 12.025, 10.215], [12.606, 7.611, 3.647], [5.118, 7.018, 9.958], [1.899, 2.54, 11.25], [4.674, 13.216, 7.289], [4.067, 0.886, 3.156], [5.051, 9.998, 12.613], [2.312, 7.75, 1.999], [2.558, 12.066, 3.61], [9.182, 2.206, 9.7], [6.501, 1.679, 12.155], [5.013, 8.244, 5.663], [8.257, 8.396, 11.949], [8.069, 14.174, 4.381], [7.905, 2.406, 1.134], [9.968, 10.317, 2.998], [1.417, 7.686, 6.077]]}}, "run_times": ["melt and quench on a learned NEP in LAMMPS, and an anneal on PET-MAD-S 1.6, 6 runs (100 atoms): 1,198 to 1,235 s each on 4 vCPUs (AMD EPYC).", "r²SCAN+rVV10 relaxation in VASP, 6 runs (100 atoms): 806 to 2,701 s each on 16 vCPUs (AMD EPYC, Intel Xeon).", "r²SCAN response to a field in VASP, 2 runs (100 atoms): 3,920 to 4,290 s each on 16 vCPUs (AMD EPYC).", "r²SCAN+rVV10 force constants in VASP, 2 runs (100 atoms): 721 to 986 s each on 16 vCPUs (AMD EPYC).", "r²SCAN+rVV10 elastic constants in VASP, 6 runs (100 atoms): 1,183 to 1,726 s each on 16 vCPUs (AMD EPYC).", "HSE06 levels in VASP, 4 runs (100 atoms): 184 to 265 s each on 16 vCPUs (AMD EPYC).", "r²SCAN optical spectrum in VASP, 4 runs (100 atoms): 748 to 874 s each on 16 vCPUs (AMD EPYC).", "r²SCAN response to a field in VASP, with no result, 2 runs: 172 to 7,608 s each on 16 vCPUs (AMD EPYC)."]}